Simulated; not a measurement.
{"formula": "C11H15NO5", "space_group": "P-1", "property": "refractive index and optical absorption", "method": {"name": "r²SCAN+rVV10 by independent particles, moved to HSE06's gap, without excitons, local fields, phonons or spin–orbit coupling", "program": "dft", "known_error": "In our tests on three crystals of molecules or rare-gas atoms the refractive index was 6 to 9% too high, partly because their relaxed cells are denser than the measured ones."}, "notes": ["Local fields, which are strong in a molecule or a molecular ion, would lower the index most along its bonds, and can halve the birefringence, though they hardly changed a carbonate's.", "The onsets rest on HSE06's gap, which is too narrow in such crystals, and leave out excitons, which lower a real edge and so take back much of that error, or reverse it. In our two tests, that gap lay 0.3 and 0.4 eV above the measured edge of absorption.", "Coordinates of k are in the reciprocal axes of the conventional cell.", "The remaining notes are on the crystal's structure and ground state.", "In a crystal of molecules, the gap in r²SCAN+rVV10 was typically 35 to 45% narrower than by G₀W₀ in our tests."], "caution": "Some of these results are doubtful; see the notes after them.", "structure": {"cell": {"a": 6.116, "b": 7.098, "c": 13.371, "alpha": 77.8, "beta": 77.42, "gamma": 82.24}, "sites": [["C", "2i", 0.0485, 0.1726, 0.0909], ["C", "2i", 0.0455, 0.2784, 0.4088], ["C", "2i", 0.1397, 0.0283, 0.172], ["C", "2i", 0.1626, 0.2064, 0.9922], ["C", "2i", 0.1597, 0.6521, 0.0687], ["C", "2i", 0.1778, 0.674, 0.627], ["C", "2i", 0.2775, 0.4707, 0.6142], ["C", "2i", 0.2672, 0.6704, 0.7968], ["C", "2i", 0.2823, 0.6837, 0.9729], ["C", "2i", 0.3371, 0.8276, 0.5731], ["C", "2i", 0.4675, 0.8837, 0.2317], ["H", "2i", 0.019, 0.2788, 0.4922], ["H", "2i", 0.1194, 0.1351, 0.3952], ["H", "2i", 0.1631, 0.3843, 0.3662], ["H", "2i", 0.169, 0.3636, 0.664], ["H", "2i", 0.2262, 0.5999, 0.1391], ["H", "2i", 0.2602, 0.9696, 0.5879], ["H", "2i", 0.2912, 0.4576, 0.5331], ["H", "2i", 0.3316, 0.142, 0.9684], ["H", "2i", 0.3715, 0.8311, 0.4892], ["H", "2i", 0.3845, 0.9042, 0.31], ["H", "2i", 0.3573, 0.0868, 0.7837], ["H", "2i", 0.4444, 0.4414, 0.6331], ["H", "2i", 0.4542, 0.7364, 0.2233], ["H", "2i", 0.4636, 0.6618, 0.9565], ["H", "2i", 0.4963, 0.7962, 0.5998], ["O", "2i", 0.0265, 0.9277, 0.2441], ["O", "2i", 0.0738, 0.3141, 0.9114], ["O", "2i", 0.1124, 0.6844, 0.739], ["O", "2i", 0.3645, 0.0216, 0.1558], ["O", "2i", 0.4617, 0.6007, 0.779], ["N", "2i", 0.1773, 0.7465, 0.8858]], "relaxed_in": "r²SCAN+rVV10", "starting_structure": "a measured one from the Crystallography Open Database"}, "values": {"refractive_index_at_long_wavelengths": 1.65, "electronic_permittivity": 2.73, "refractive_index_at_589_nm": 1.68, "refractive_index_at_589_nm_by_polarisation": {"at 18° from b": 1.54, "at 30° from a": 1.67, "at 29° from c": 1.82}, "birefringence_at_long_wavelengths": 0.244, "birefringence_at_589_nm": 0.28, "abbe_number": 28, "onset_of_direct_absorption_at_1_per_μm_eV": 3.42, "onset_above_band_gap_eV": 0.0, "onset_of_direct_absorption_at_10_per_μm_eV": 5.11, "direct_absorption_at_589_nm_per_μm": 0, "efficiency_of_an_ideal_solar_cell_0.5_μm_thick_by_direct_absorption_percent": 1.5}, "ground_state": {"method": "r²SCAN+rVV10", "program": "dft", "energy_above_hull_meV_per_atom": 234, "magnetic_order": "none"}, "notes_on_the_results": {"notes": ["Every transition is moved up by 0.95 eV, which makes the least direct gap 3.42 eV, as in HSE06. That is also its band gap.", "The transition across r²SCAN+rVV10's least direct gap, at the zone-boundary point k = (0, 0, 0.5), is weak: its Kane energy 2|p|²/m is 0.09 eV, as a mean over polarisations. The first transition at that point whose mean Kane energy is 1 eV or more lies 1.70 eV higher.", "Some polarisation reaches 1 per μm at 3.42 eV, but from 4.45 to 4.94 eV none does, and only at 5.69 eV do they all. The first polarisation lies at 34° from c and the last at 29° from a, 82° apart. In between, the strongest absorption falls back to 0.00 per μm, at 4.57 eV.", "Up to 10 eV, the mean ε₂, smoothed by 0.1 eV, has 5 peaks, of which the lowest in energy and the most prominent are 0.37 at 4.3 eV, 2.2 at 5.6 eV, 1.4 at 6.1 eV and 1.3 at 6.7 eV.", "A weaker band lies below the main absorption, and the onset at 1 per μm may be either's.", "The remaining notes are on the crystal's structure and ground state.", "Its volume ends 5% smaller than in the measured structure from which it began. The calculation leaves out thermal and zero-point expansion."]}, "run_times": {"this_property": ["HSE06 single point with band energies (64 atoms, 24 k-points, bands at 7 k-points): 60 s on 32 vCPUs (Intel Xeon).", "r²SCAN+rVV10 single point with independent-particle optics (64 atoms, 32 k-points, 236 bands, k·p interpolation between the k-points): 79 s on 16 vCPUs (Intel Xeon).", "r²SCAN+rVV10 single point with independent-particle optics (64 atoms, 32 k-points, 1 k-point for the optics, 81 empty bands): 26 s on 16 vCPUs (AMD EPYC).", "Together these used 60 vCPU-minutes."]}}